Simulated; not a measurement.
{"formula": "MgPd2Bi", "space_group": "P4/mmm", "property": "plasma frequency and Fermi velocity", "method": {"name": "r²SCAN", "program": "The DFT code and BoltzTraP2 26.3.1", "known_error": "In our tests on 28 metals, its plasma frequencies missed the measured ones by 13% in the median and were mostly too high, most of all in the magnets Fe and FeSn, at 1.7 and 2.6 times the measured."}, "notes": ["BoltzTraP2 interpolated the bands from 256 irreducible k-points. The sums over the Fermi surface are at 300 K, without spin–orbit coupling. The plasma frequency is Drude's, unscreened. All electrons are taken to have one mean free path λ, which isn't calculated. Correlations that make electrons heavier are left out."], "caution": "The crystal's structure or ground state is in some doubt; see the notes after the results.", "structure": {"cell": {"a": 3.328, "c": 6.666}, "sites": [["Mg", "1a", 0, 0, 0], ["Pd", "2h", 0.5, 0.5, 0.2198], ["Bi", "1b", 0, 0, 0.5]], "relaxed_in": "r²SCAN", "starting_structure": "a calculated one from the Alexandria database"}, "values": {"plasma_frequency_eV": 5.45, "rms_fermi_velocity_1e5_m_per_s": 7.7, "resistivity_times_mean_free_path_1e-16_ohm_m2": 13.5, "lowest_plasma_frequency_eV": 5.07, "highest_plasma_frequency_eV": 5.63, "resistivity_times_mean_free_path_along_best_axis_1e-16_ohm_m2": 13.1, "resistivity_times_mean_free_path_along_worst_axis_1e-16_ohm_m2": 14.4}, "ground_state": {"method": "r²SCAN", "program": "dft", "energy_above_hull_meV_per_atom": 81, "magnetic_order": "none"}, "notes_on_the_results": {"notes": ["The plasma frequency is 5.63 eV in the ab plane and 5.07 along c, with a root mean square of 5.45. On their own k-mesh, these sums have 0.35 states per eV and atom at the Fermi level.", "The resistivity times λ is 13.1 × 10⁻¹⁶ Ω m² in the ab plane and 14.4 along c, with a harmonic mean of 13.5.", "The remaining notes are on the crystal's structure and ground state.", "Another structure of this formula, one built by analogy in space group Fm-3m, lies 24 meV per atom below the crystal."]}, "run_times": {"this_property": ["r²SCAN single point with band energies, 3 runs (4 atoms, 576 k-points): from 7 s (bands at 105 k-points) to 15 s (bands at 320 k-points) on 4 vCPUs (Intel Xeon), summing to 34 s.", "BoltzTraP2, band interpolation and Boltzmann transport, 2 runs (4 atoms, 3 bands): 7 s (105 irreducible k-points) and 8 s (256 irreducible k-points) on 4 vCPUs (AMD EPYC).", "Together these used 3.3 vCPU-minutes."]}}